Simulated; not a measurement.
{"formula": "Sr4Al6WO16", "space_group": "I-43m", "property": "shifts of the vibrations at Γ with pressure", "method": {"name": "harmonic modes at Γ, from force constants by perturbation theory in r²SCAN, in cells with 2% less and more volume, with the shape and atoms relaxed", "program": "The DFT code, with our own scripts for the modes and their slopes", "known_error": "In our tests on 14 insulators without moments, half of 62 measured slopes, all under 10 cm⁻¹ per GPa, were met within 0.4, and nine in ten within 1.1."}, "notes": ["A Grüneisen parameter is −d ln ν/d ln V, and a slope is that times the frequency over the bulk modulus, both at zero pressure and 0 K.", "A line whose frequency is imaginary or zero is given no shift.", "In our tests, two codes' Grüneisen parameters differed by up to 0.15 for lines above 170 cm⁻¹, and mostly by up to 0.4 for those from 90 to 150, and none under 90 was compared. For a line near 90 cm⁻¹ that pressure softens fast, they were −5.9 and −4.4.", "Polar modes are taken at their transverse frequencies.", "A negative frequency is an imaginary one.", "The values leave out spin–orbit coupling.", "The remaining notes are on the crystal's structure and ground state.", "In a wide-gap oxide of Ti, V, Nb, Ta, Mo or W, the gap in r²SCAN is typically 0 to 15% below the measured edge of absorption, by our tests."], "caution": "Some of these results are doubtful; see the notes after them.", "structure": {"cell": {"a": 9.533}, "sites": [["Sr", "8c", 0.2469, 0.2469, 0.2469], ["Al", "12d", 0.25, 0.5, 0], ["W", "2a", 0, 0, 0], ["O", "8c", 0.3927, 0.3927, 0.3927], ["O", "24g", 0.1583, 0.1583, 0.4965]], "relaxed_in": "r²SCAN", "starting_structure": "a calculated one from the Materials Project"}, "values": {"highest_mode_slope_cm-1_per_GPa": null, "highest_mode_gruneisen_parameter": null, "least_gruneisen_parameter_of_modes_from_50_cm-1": null, "modes": [{"frequency_cm-1": -69, "symmetry": "T1", "allowed_in": "neither Raman nor infrared", "gruneisen_parameter": null, "slope_cm-1_per_GPa": null, "kinetic_energy_and_motion": "O 95%"}, {"frequency_cm-1": 61, "symmetry": "T2", "allowed_in": "Raman and infrared", "gruneisen_parameter": null, "slope_cm-1_per_GPa": null, "kinetic_energy_and_motion": "W 39%, Sr 27%, O 23%"}, {"frequency_cm-1": 96, "symmetry": "A1", "allowed_in": "Raman", "gruneisen_parameter": null, "slope_cm-1_per_GPa": null, "kinetic_energy_and_motion": "O 56%, Sr 44%"}, {"frequency_cm-1": 115, "symmetry": "E", "allowed_in": "Raman", "gruneisen_parameter": null, "slope_cm-1_per_GPa": null, "kinetic_energy_and_motion": "Sr 100%"}, {"frequency_cm-1": 128, "symmetry": "T1", "allowed_in": "neither Raman nor infrared", "gruneisen_parameter": null, "slope_cm-1_per_GPa": null, "kinetic_energy_and_motion": "O 70%, Al 21%"}, {"frequency_cm-1": 134, "symmetry": "T2", "allowed_in": "Raman and infrared", "gruneisen_parameter": null, "slope_cm-1_per_GPa": null, "kinetic_energy_and_motion": "Sr 49%, O 43%"}, {"frequency_cm-1": 139, "symmetry": "A1", "allowed_in": "Raman", "gruneisen_parameter": null, "slope_cm-1_per_GPa": null, "kinetic_energy_and_motion": "Sr 56%, O 44%"}, {"frequency_cm-1": 144, "symmetry": "T1", "allowed_in": "neither Raman nor infrared", "gruneisen_parameter": null, "slope_cm-1_per_GPa": null, "kinetic_energy_and_motion": "Sr 80%"}, {"frequency_cm-1": 146, "symmetry": "T2", "allowed_in": "Raman and infrared", "gruneisen_parameter": null, "slope_cm-1_per_GPa": null, "kinetic_energy_and_motion": "Sr 59%, O 24%"}, {"frequency_cm-1": 157, "symmetry": "T2", "allowed_in": "Raman and infrared", "gruneisen_parameter": null, "slope_cm-1_per_GPa": null, "kinetic_energy_and_motion": "O 61%, Sr 23%"}, {"frequency_cm-1": 192, "symmetry": "A2", "allowed_in": "neither Raman nor infrared", "gruneisen_parameter": null, "slope_cm-1_per_GPa": null, "kinetic_energy_and_motion": "Al 77%, O 23%"}, {"frequency_cm-1": 234, "symmetry": "T1", "allowed_in": "neither Raman nor infrared", "gruneisen_parameter": null, "slope_cm-1_per_GPa": null, "kinetic_energy_and_motion": "O 82%"}, {"frequency_cm-1": 292, "symmetry": "T2", "allowed_in": "Raman and infrared", "gruneisen_parameter": null, "slope_cm-1_per_GPa": null, "kinetic_energy_and_motion": "O 98%"}, {"frequency_cm-1": 297, "symmetry": "E", "allowed_in": "Raman", "gruneisen_parameter": null, "slope_cm-1_per_GPa": null, "kinetic_energy_and_motion": "O 100%"}, {"frequency_cm-1": 299, "symmetry": "T2", "allowed_in": "Raman and infrared", "gruneisen_parameter": null, "slope_cm-1_per_GPa": null, "kinetic_energy_and_motion": "O 79%, W 17%"}, {"frequency_cm-1": 329, "symmetry": "E", "allowed_in": "Raman", "gruneisen_parameter": null, "slope_cm-1_per_GPa": null, "kinetic_energy_and_motion": "O 100%"}, {"frequency_cm-1": 370, "symmetry": "T2", "allowed_in": "Raman and infrared", "gruneisen_parameter": null, "slope_cm-1_per_GPa": null, "kinetic_energy_and_motion": "O 91%"}, {"frequency_cm-1": 372, "symmetry": "A1", "allowed_in": "Raman", "gruneisen_parameter": null, "slope_cm-1_per_GPa": null, "kinetic_energy_and_motion": "O 100%"}, {"frequency_cm-1": 377, "symmetry": "T1", "allowed_in": "neither Raman nor infrared", "gruneisen_parameter": null, "slope_cm-1_per_GPa": null, "kinetic_energy_and_motion": "Al 51%, O 49%"}, {"frequency_cm-1": 378, "symmetry": "T2", "allowed_in": "Raman and infrared", "gruneisen_parameter": null, "slope_cm-1_per_GPa": null, "kinetic_energy_and_motion": "O 56%, Al 43%"}, {"frequency_cm-1": 401, "symmetry": "E", "allowed_in": "Raman", "gruneisen_parameter": null, "slope_cm-1_per_GPa": null, "kinetic_energy_and_motion": "O 95%"}, {"frequency_cm-1": 481, "symmetry": "E", "allowed_in": "Raman", "gruneisen_parameter": null, "slope_cm-1_per_GPa": null, "kinetic_energy_and_motion": "Al 85%, O 15%"}, {"frequency_cm-1": 506, "symmetry": "T1", "allowed_in": "neither Raman nor infrared", "gruneisen_parameter": null, "slope_cm-1_per_GPa": null, "kinetic_energy_and_motion": "Al 65%, O 35%"}, {"frequency_cm-1": 606, "symmetry": "T2", "allowed_in": "Raman and infrared", "gruneisen_parameter": null, "slope_cm-1_per_GPa": null, "kinetic_energy_and_motion": "Al 84%, O 15%"}, {"frequency_cm-1": 665, "symmetry": "T2", "allowed_in": "Raman and infrared", "gruneisen_parameter": null, "slope_cm-1_per_GPa": null, "kinetic_energy_and_motion": "Al 81%, O 19%; stretches Al–O"}, {"frequency_cm-1": 839, "symmetry": "A2", "allowed_in": "neither Raman nor infrared", "gruneisen_parameter": null, "slope_cm-1_per_GPa": null, "kinetic_energy_and_motion": "O 77%, Al 23%; stretches Al–O"}, {"frequency_cm-1": 880, "symmetry": "T2", "allowed_in": "Raman and infrared", "gruneisen_parameter": null, "slope_cm-1_per_GPa": null, "kinetic_energy_and_motion": "O 76%, Al 23%; stretches Al–O"}, {"frequency_cm-1": 883, "symmetry": "T2", "allowed_in": "Raman and infrared", "gruneisen_parameter": null, "slope_cm-1_per_GPa": null, "kinetic_energy_and_motion": "O 88%; stretches W–O"}, {"frequency_cm-1": 913, "symmetry": "T1", "allowed_in": "neither Raman nor infrared", "gruneisen_parameter": null, "slope_cm-1_per_GPa": null, "kinetic_energy_and_motion": "O 75%, Al 25%; stretches Al–O"}, {"frequency_cm-1": 938, "symmetry": "E", "allowed_in": "Raman", "gruneisen_parameter": null, "slope_cm-1_per_GPa": null, "kinetic_energy_and_motion": "O 90%; stretches Al–O"}, {"frequency_cm-1": 963, "symmetry": "T1", "allowed_in": "neither Raman nor infrared", "gruneisen_parameter": null, "slope_cm-1_per_GPa": null, "kinetic_energy_and_motion": "O 80%, Al 20%; stretches Al–O"}, {"frequency_cm-1": 997, "symmetry": "A1", "allowed_in": "Raman", "gruneisen_parameter": null, "slope_cm-1_per_GPa": null, "kinetic_energy_and_motion": "O 100%; stretches W–O"}], "bulk_modulus_GPa": 86}, "ground_state": {"method": "r²SCAN", "program": "dft", "energy_above_hull_meV_per_atom": 22, "magnetic_order": "none"}, "notes_on_the_results": {"notes": ["An imaginary frequency means that in r²SCAN the crystal would distort along that vibration. Moving the atoms along the vibration at 69i cm⁻¹ would lower the space group to I-4, R3 or Cm, or further, depending on how its components are combined.", "No shift counts as a value, since the structure is unstable as calculated.", "Its harmonic spectrum, by frozen waves, has a mode of 81i cm⁻¹ at N, so the crystal may distort at 0 K, and all of this is for the undistorted structure."]}, "run_times": {"this_property": ["r²SCAN relaxation in a fixed cell, 3 runs (27 atoms, 5×5×5 k-mesh): from 9 s (1 step) to 22 s (5 steps) on 16 vCPUs (AMD EPYC), summing to 50 s.", "r²SCAN DFPT Γ-point phonons with their ground state, 3 runs (27 atoms, 3×3×3 k-mesh): 46 to 54 s each on 16 vCPUs, summing to 2.5 min.", "Together these used 53 vCPU-minutes."]}}